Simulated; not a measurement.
{"formula": "LaY2Pd", "space_group": "Pnma", "property": "magnetic ordering temperature, exchange couplings and magnons", "method": {"name": "r²SCAN linear response, with a classical Monte Carlo", "program": "The DFT code and UppASD 6.0.2"}, "notes": ["The spins are turned slightly, with all the electrons free to relax, and the energy is mapped on E = −Σ J e·e over pairs of unit vectors, so a positive J favours parallel spins.", "The Curie–Weiss temperature is much rougher than an ordering temperature, and can have the wrong sign where couplings compete.", "A coupling's neighbours are the number of such pairs that an atom of its first site has, on average."], "caution": "Some of these results are doubtful; see the notes after them.", "structure": {"cell": {"a": 7.18, "b": 10.163, "c": 6.563}, "sites": [["La", "4c", 0.0341, 0.25, 0.137], ["Y", "8d", 0.1718, 0.0642, 0.6749], ["Pd", "4c", 0.3839, 0.25, 0.9275]], "relaxed_in": "r²SCAN", "starting_structure": "a calculated one from the Alexandria database"}, "values": {"curie_temperature_K": 55, "mean_field_temperature_K": 64, "curie_weiss_temperature_K": 64, "model_keeps_the_order": true, "magnon_bandwidth_meV": 166, "mean_spins_with_what_they_induce_μB": {"La": 0.33, "Y": 0.28}, "chief_couplings": [{"pair": "Y–Y", "distance_Å": 3.61, "neighbours": 1, "J_meV": 1.79}, {"pair": "Y–Y", "distance_Å": 3.71, "neighbours": 2, "J_meV": 2.02}, {"pair": "Y–Y", "distance_Å": 3.72, "neighbours": 2, "J_meV": 0.99}, {"pair": "Y–Y", "distance_Å": 3.78, "neighbours": 1, "J_meV": -0.49}, {"pair": "Y–Y", "distance_Å": 5.4, "neighbours": 1, "J_meV": -0.82}, {"pair": "La–Y", "distance_Å": 3.71, "neighbours": 2, "J_meV": -0.05}, {"pair": "La–Y", "distance_Å": 3.73, "neighbours": 2, "J_meV": 1.64}, {"pair": "La–Y", "distance_Å": 3.84, "neighbours": 2, "J_meV": 1.31}, {"pair": "La–Y", "distance_Å": 4.12, "neighbours": 2, "J_meV": 0.97}]}, "ground_state": {"method": "r²SCAN", "program": "dft", "energy_above_hull_meV_per_atom": null, "magnetic_order": "ferromagnetic", "kind_of_order_is_decided_in_this_method": false}, "notes_on_the_results": {"notes": ["No d or f shell in it has a moment of over 0.25 μB, so the model takes the atoms with the largest moments for its spins. Such moments needn't act as rigid spins, so its temperatures may be far off.", "In this calculation it is a metal.", "All of one atom's couplings add up to: La +19.7, Y +14.6 meV. The model fades them out between 12 and 24 Å, and each sum is of the faded ones, though the chief couplings are given whole. Couplings that aren't listed change these sums markedly.", "In the model this order is stable against every small turn, so no spiral, canting or other order lies lower.", "Moments this small change their size as they turn, which the model leaves out, so the temperatures may be wrong by a factor of two or more. Couplings that oppose this order cancel 32% of those that favour it. The Monte Carlo's figure is sensitive to errors in that share.", "The magnons are from linear spin-wave theory without anisotropy, and the stiffness D of ħω = Dq² is 737 meV Å², the geometric mean of three principal values that run from 600 to 860. That is an exchange stiffness A of 2.2 pJ/m. But the long waves depend too much on distant couplings for that to be given as a value. The higher magnons would be broadened by the electrons' spin flips. The model holds these small moments at a fixed size, so its magnons may be far off.", "The response is on a k-mesh of 192 points, with a smearing of 0.1 eV.", "A metal's distant couplings converge slowly. In our test on 142 metals of up to 16 atoms, by the force theorem, a k-mesh 1.5 times as fine, with the couplings faded out by 36 Å, changed the mean-field temperature by a median 1%. It changed those stiffnesses and magnon speeds that we would give as values by a median 3%, and one in ten by over 14%, and it reversed the order's stability against small turns in 9 of the metals.", "The remaining notes are on the crystal's structure and ground state.", "The energy above the hull isn't given, since it didn't pass our checks.", "DFT often gives a metal weak moments that the real one lacks, so this one's may not be real."]}, "run_times": {"this_property": ["r²SCAN single point (16 atoms, 36 k-points, spin-polarised, light settings): 40 s on 4 vCPUs (AMD EPYC).", "r²SCAN single point with exchange couplings (16 atoms, 192 k-points, spin-polarised): 30 min on 60 vCPUs (Intel Xeon).", "UppASD, classical Heisenberg Monte Carlo temperature scan with the model's ground state and spin waves (12 spins and 8,664 couplings per cell, supercells of some thousands of spins): 4.2 min on 4 vCPUs (Intel Xeon).", "Together these used 30 vCPU-hours."]}}